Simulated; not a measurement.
{"formula": "RbSrPO4", "space_group": "P2_1/m", "property": "effective masses", "method": {"name": "r²SCAN without spin–orbit coupling or phonons, as the bare bands' conductivity masses, averaged over each edge's carriers at 300 K", "program": "The DFT code and BoltzTraP2 26.3.1", "known_error": "We have no test on bands as narrow as its holes', whose masses depend strongly on the functional, and whose real carriers often hop as small polarons, while in our tests the electrons' masses of 12 semiconductors were 8% off HSE06's."}, "notes": ["A carrier's mass is the harmonic mean over directions.", "The distance to the next band is the least at one k-point, among the states within 0.1 eV of the edge.", "Coordinates of k are in the reciprocal axes of the conventional cell.", "The remaining notes are on the crystal's structure and ground state.", "The gap in r²SCAN is typically 20 to 30% too narrow, by our tests."], "caution": "The crystal's structure or ground state is in some doubt; see the notes after the results.", "structure": {"cell": {"a": 5.831, "b": 5.672, "c": 7.573, "beta": 105.69}, "sites": [["Rb", "2e", 0.2055, 0.25, 0.4373], ["Sr", "2e", 0.2698, 0.25, 0.9556], ["P", "2e", 0.7206, 0.25, 0.8197], ["O", "2e", 0.8685, 0.25, 0.0243], ["O", "2e", 0.891, 0.25, 0.6959], ["O", "4f", 0.4442, 0.5311, 0.213]], "relaxed_in": "r²SCAN", "starting_structure": "a calculated one from the Alexandria database"}, "values": {"electron_mass_mₑ": 0.49, "electron_masses_by_direction_mₑ": {"at 11° from [101]": 0.47, "along b": 0.5, "at 4° from [10−1]": 0.51}, "electron_density_of_states_mass_mₑ": 0.49, "effective_density_of_conduction_states_at_300_K_per_cm3": 8.6e+18, "conduction_bottom_at": "Γ", "distance_to_the_next_conduction_band_eV": 1.51, "hole_mass_mₑ": 15, "hole_masses_by_direction_mₑ": {"along b": 11, "at 7° from [101]": 11, "at 8° from [10−1]": 41}, "hole_density_of_states_mass_mₑ": 19, "effective_density_of_valence_states_at_300_K_per_cm3": 2e+21, "valence_top_at": "near k = (0, 0.29, 0)", "distance_to_the_next_valence_band_eV": 0.0}, "ground_state": {"method": "r²SCAN", "program": "dft", "energy_above_hull_meV_per_atom": 37, "magnetic_order": "none"}, "notes_on_the_results": {"notes": ["The valence band comes within 0.02 eV of its top at Γ too.", "The remaining notes are on the crystal's structure and ground state.", "The crystal lies 37 meV per atom above another structure of this formula, one built by analogy with a form of KSrPO₄, in space group Pnma."]}, "run_times": {"this_property": ["r²SCAN single point with band energies, 5 runs (14 atoms, 36 k-points): from 9 s (bands at 74 k-points) to 14 s (bands at 320 k-points) on 16 vCPUs (Intel Xeon), summing to 57 s.", "r²SCAN single point with band energies (14 atoms, 36 k-points, bands at 1 k-point): 13 s on 4 vCPUs (Intel Xeon).", "BoltzTraP2, band interpolation and Boltzmann transport (14 atoms, 7 bands, 581 irreducible k-points): 6 s on 4 vCPUs (AMD EPYC).", "Together these used 16 vCPU-minutes."]}}